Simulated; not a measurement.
{"formula": "Eu2Si", "space_group": "Pnma", "property": "band gap", "method": {"name": "HSE06, without phonons or spin–orbit coupling", "program": "dft", "known_error": "In our tests HSE06 and r²SCAN disagreed on which magnets are half-metals, as on Co₂MnSi and Co₂FeSi, and we have no test of one spin's gap against measurement."}, "notes": ["HSE06 exaggerates a metal's splitting of the spins, and can make a half-metal of one that really has no such gap, or no moments.", "The remaining notes are on the crystal's structure and ground state.", "r²SCAN puts Eu's filled 4f levels too high, which narrows the gap of a compound of divalent Eu or closes it, and its volume can be 5% too small.", "r²SCAN can choose the wrong magnetic order in a metal."], "caution": "The crystal's structure or ground state is in some doubt; see the notes after the results.", "values": {"band_gap_eV": 0.0, "gap_of_one_spin_eV": 0.65}, "structure": {"cell": {"a": 7.607, "b": 4.901, "c": 9.397}, "sites": [["Eu", "4c", 0.0256, 0.25, 0.1798], ["Eu", "4c", 0.1538, 0.25, 0.5759], ["Si", "4c", 0.246, 0.25, 0.8917]], "relaxed_in": "r²SCAN", "starting_structure": "a measured one from the Crystallography Open Database"}, "ground_state": {"method": "r²SCAN", "program": "dft", "energy_above_hull_meV_per_atom": 0, "band_gap_eV": 0.0, "magnetic_order": "ferromagnetic"}, "notes_on_the_results": {"notes": ["The bands touch, cross or nearly do, so any gap is under 0.05 eV.", "The band edges aren't followed once the gap has closed, so how far the bands overlap or have crossed is unknown.", "It is a half-metal in HSE06: the minority spin has a gap of 0.65 eV, with the Fermi level about 0.2 eV above the gap's lower edge.", "In r²SCAN it is a half-metal too.", "The remaining notes are on the crystal's structure and ground state.", "Its volume ends 5% smaller than in the measured structure from which it began, which is beyond the usual error."]}, "run_times": {"this_property": ["HSE06 single point with band energies, 3 runs (12 atoms, 54 k-points, spin-polarised): from 2.1 min (bands at 11 k-points) to 2.5 min (bands at 21 k-points) on 16 vCPUs (AMD EPYC), summing to 7.1 min.", "PBEsol+U single point, 2 runs (12 atoms, 12 k-points, spin-polarised): 13 to 14 s each on 4 vCPUs (AMD EPYC).", "PBEsol+U search for the lowest filling of the orbitals (12 atoms, 12 k-points, spin-polarised, light settings): 61 s on 4 vCPUs (AMD EPYC).", "HSE06 single point with band energies (12 atoms, 54 k-points, bands at 13 k-points, spin-polarised): 8.9 min on 32 vCPUs (AMD EPYC).", "Together these used 6.8 vCPU-hours."]}}